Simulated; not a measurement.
{"formula": "(NH4)2Mg3(SO4)3(OH)2·2H2O", "space_group": "Cmc2_1", "property": "point defect", "of": {"defect": "O vacancy", "site_is_one_of": [["O", "4a", 0, 0.0772, 0.8125], ["O", "4a", 0, 0.0707, 0.0606], ["O", "4a", 0, 0.3074, 0.4555], ["O", "4a", 0, 0.4531, 0.1753], ["O", "8b", 0.0672, 0.3026, 0.9363], ["O", "8b", 0.1136, 0.1605, 0.2592], ["O", "8b", 0.1189, 0.2325, 0.6549], ["O", "8b", 0.1605, 0.4091, 0.3931], ["O", "8b", 0.1711, 0.413, 0.1447], ["O", "8b", 0.2455, 0.209, 0.279]]}, "method": {"name": "DD-RSH-CAM supercell at one k-point, with the atoms held where r²SCAN+rVV10 left them after a search in PBEsol, and corrected for its size", "program": "VASP 6.6.1, with our DFT code for the band gap and the permittivities, and pydefect 0.10.1 for the correction", "known_error": "Seven anion vacancies' levels were 0.2 eV from measured ones on average."}, "notes": ["In our tests on nine oxides of Zn, Cd or main-group metals, DD-RSH-CAM's gap was always wider than the measured one, by 0.7 eV on average. So this gap may be too wide, and levels may lie nearer one edge or both than is given.", "The remaining notes are on the crystal's structure and ground state.", "The gap in r²SCAN+rVV10 is typically 20 to 30% too narrow, by our tests."], "caution": "Some of these results are doubtful; see the notes after them.", "structure": {"cell": {"a": 17.955, "b": 7.447, "c": 9.773}, "sites": [["N", "8b", 0.1943, 0.0357, 0.0023], ["H", "4a", 0, 0.1958, 0.5068], ["H", "4a", 0, 0.473, 0.7565], ["H", "8b", 0.084, 0.1664, 0.7125], ["H", "8b", 0.1631, 0.2575, 0.7113], ["H", "8b", 0.1571, 0.0532, 0.5458], ["H", "8b", 0.219, 0.0207, 0.4177], ["H", "8b", 0.1677, 0.1528, 0.9777], ["H", "8b", 0.2354, 0.059, 0.0731], ["Mg", "4a", 0, 0.1984, 0.26], ["Mg", "8b", 0.085, 0.4602, 0.5432], ["S", "4a", 0, 0.1879, 0.939], ["S", "8b", 0.1725, 0.2994, 0.2694], ["O", "4a", 0, 0.0772, 0.8125], ["O", "4a", 0, 0.0707, 0.0606], ["O", "4a", 0, 0.3074, 0.4555], ["O", "4a", 0, 0.4531, 0.1753], ["O", "8b", 0.0672, 0.3026, 0.9363], ["O", "8b", 0.1136, 0.1605, 0.2592], ["O", "8b", 0.1189, 0.2325, 0.6549], ["O", "8b", 0.1605, 0.4091, 0.3931], ["O", "8b", 0.1711, 0.413, 0.1447], ["O", "8b", 0.2455, 0.209, 0.279]], "relaxed_in": "r²SCAN+rVV10", "starting_structure": "a measured one from the Crystallography Open Database"}, "values": {"host_band_gap_eV": 10.26, "stable_charges": [0], "further_charges_may_be_stable": true, "transition_levels": []}, "ground_state": {"method": "r²SCAN+rVV10", "program": "our DFT code", "energy_above_hull_meV_per_atom": 0, "magnetic_order": "none"}, "notes_on_the_results": {"notes": ["Charges from +2 to 0 were calculated, in a supercell of 152 atoms whose images lie 9.7 Å apart. There, at one mean-value k-point, away from Γ, VASP relaxed eight defect structures with PBEsol, and then, with r²SCAN+rVV10, the best at each charge that the defect held. A relaxation stops, often at its first step in the second functional, once it is predicted to gain under 4 meV more in the first or 8 meV in the second, and that gain is counted. One that runs out of steps may have up to 50 meV left. The size correction (after Kumagai and Oba) uses a static permittivity of 5.7 to 8.6 by axis. Of the ten sites that O has, only three were calculated.", "VASP then ran DD-RSH-CAM on one of the defect's structures and on the perfect cell, with the atoms held. Those are the states that were stable in r²SCAN or might become so, and the hybrid hasn't tested any other charge. The valence-band top is the perfect cell's highest level, moved by r²SCAN's step from its k-point to the true top, and the gap of 10.3 eV is DD-RSH-CAM's by our DFT code. DD-RSH-CAM's share of exact exchange falls from 100% at short range to 41% at long range, which is the inverse of the crystal's electronic permittivity, and is half way between at 0.3 Å.", "The defect is neutral at every Fermi level, with no level found in the gap. No positive state was found to be stable in the gap. No negative state was found to be stable in the gap.", "Counting from the valence-band top, the study from r²SCAN+rVV10's energies, in HSE06's gap of 7.2 eV, has no level in the gap.", "At a charge of 0, its 2 nearest H (at first 0.98 Å away) move about 0.55 Å inwards.", "At a charge of 0, DD-RSH-CAM leaves a force of 0.9 eV/Å, net of any in the perfect cell, on an atom, so that state might gain up to some tenths of an eV by relaxing.", "It didn't settle on every site, so a lower one may have been missed. No run was made at a negative charge, since the search stops where PBEsol shows no level of the defect's own for more electrons, so such a state isn't ruled out."]}, "run_times": {"this_property": ["Our DFT code, r²SCAN DFPT permittivity and Born charges with their ground state (76 atoms, 3×3×3 k-mesh, further k-points of its own for the field's response): 65 s on 16 vCPUs (Intel Xeon).", "Our DFT code, RPA@r²SCAN dielectric matrix at one q-point with its ground state (76 atoms, 3 k-points, 2,726 empty bands, 100 eV screening cutoff): 10 min on 16 vCPUs (Intel Xeon).", "Our DFT code, DD-RSH-CAM single point (76 atoms, 12 k-points): 2.0 min on 32 vCPUs (Intel Xeon).", "Our DFT code, DD-RSH-CAM's screened stand-in single point with band energies (76 atoms, 12 k-points, bands at 1 k-point): 2.9 min on 32 vCPUs (Intel Xeon).", "Our DFT code, r²SCAN single point, 2 runs (76 atoms): 16 s (3×3×3 k-mesh) and 31 s (72 k-points) on 16 vCPUs (AMD EPYC).", "Our DFT code, r²SCAN single point with band energies, 4 runs (76 atoms): from 21 s (3×3×3 k-mesh, bands at 10 k-points) to 41 s (3×3×3 k-mesh, bands at 34 k-points) on 16 vCPUs, summing to 2.0 min.", "Our DFT code, HSE06 single point with band energies (76 atoms, 12 k-points, bands at 1 k-point): 2.6 min on 32 vCPUs (Intel Xeon).", "Our DFT code, r²SCAN DFPT Γ-point phonons, permittivity and Born charges with their ground state (76 atoms, 3×3×3 k-mesh, further k-points of its own for the field's response): 18 min on 16 vCPUs (Intel Xeon).", "pydefect, finite-size charge corrections, 3 runs: 2 to 3 s each on 4 vCPUs (AMD EPYC), summing to 7 s.", "Its runs, timed or not, include those on the perfect crystal, and the semilocal search for the defect's structures."]}}